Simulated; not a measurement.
{"formula": "AlPO4", "space_group": "I-4", "property": "electronic permittivity and Born charges", "method": {"name": "HSE06 perturbation theory, with the ions held, on the structure from r²SCAN", "program": "dft", "known_error": "In our tests of HSE06 on 19 crystals without moments, the electronic permittivity was typically 2% from the measured one, and at worst 35% too low."}, "notes": ["The indices and the reflectance, at normal incidence, hold well below the gap and above the vibrations, and the polarisability is by Clausius and Mossotti's relation. A single permittivity is a mean over directions, and the single index and the reflectance follow from the mean electronic permittivity. The principal indices are listed lowest first, and the birefringence is their spread.", "Tensors have x along a and y in the plane of a and b, and a Born tensor is that of the atom at its site's listed position, with a row for each direction of the field.", "The structure's stability wasn't tested in HSE06.", "The remaining notes are on the crystal's structure and ground state.", "A real form can lie above another if it is made at high pressure or temperature. DFT can also misrank two forms, as r²SCAN puts rutile above anatase, and hcp Co above bcc.", "The gap in r²SCAN is typically 20 to 30% too narrow, by our tests."], "caution": "The crystal's structure or ground state is in some doubt; see the notes after the results.", "values": {"electronic_permittivity": 2.06, "refractive_index": 1.43, "principal_refractive_indices": [1.434, 1.434, 1.437], "birefringence": 0.003, "reflectance_below_the_gap": 0.032, "electronic_polarisability_Å3_per_formula_unit": 5.75, "electronic_permittivity_tensor": [[2.05, 0, 0], [0, 2.05, 0], [0, 0, 2.06]], "born_charges_e": [{"site": "Al", "mean": 2.86, "tensor": [[2.83, -0.32, 0], [0.32, 2.83, 0], [0, 0, 2.91]]}, {"site": "P", "mean": 3.55, "tensor": [[3.53, 0.34, 0], [-0.34, 3.53, 0], [0, 0, 3.59]]}, {"site": "O", "mean": -1.6, "tensor": [[-1.06, 0.11, 0.09], [0.12, -2.12, -0.85], [0.08, -0.84, -1.63]]}]}, "measured": ["Measured on AlPO4 (P3221): electronic permittivity 2.32 (in the basal plane, optical value quoted from Weber's handbook).", "Measured on AlPO4 (P3221): electronic permittivity 2.35 (along c, optical value quoted from Weber's handbook).", "Measured on AlPO4 (berlinite, P3121): refractive index 1.524 (at 589 nm).", "Measured on AlPO4 (berlinite, P3121): refractive index 1.524 (mean of ordinary and extraordinary indices, wavelength not clearly stated)."], "structure": {"cell": {"a": 5.003, "c": 7.388}, "sites": [["Al", "2a", 0, 0, 0], ["P", "2c", 0, 0.5, 0.25], ["O", "8g", 0.0995, 0.2696, 0.1323]], "relaxed_in": "r²SCAN", "starting_structure": "a calculated one from the Materials Project"}, "ground_state": {"method": "r²SCAN", "program": "dft", "energy_above_hull_meV_per_atom": 7, "magnetic_order": "none"}, "notes_on_the_results": {"notes": ["The remaining notes are on the crystal's structure and ground state.", "The crystal lies 7 meV per atom above another structure of this formula, a measured one (COD 9010367) in space group P3_121."]}, "run_times": {"this_property": ["HSE06 single point (6 atoms, 3×3×3 k-mesh): 5 s on 16 vCPUs (AMD EPYC).", "HSE06 DFPT permittivity and Born charges with their ground state (6 atoms, 3×3×3 k-mesh, further k-points of its own for the field's response): 16 s on 16 vCPUs (AMD EPYC).", "Together these used 5.6 vCPU-minutes."]}}